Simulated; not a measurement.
{"formula": "La3CoAlS7", "space_group": "P6_3", "property": "shifts of the vibrations at Γ with pressure", "method": {"name": "harmonic modes at Γ, from force constants by displacements in r²SCAN, in cells with 2% less and more volume, with the shape and atoms relaxed, in the same magnetic order", "program": "The DFT code, with our own scripts for the modes and their slopes", "known_error": "We haven't tested a magnet's slopes against measurement, but in 14 insulators without moments, half of 62 measured slopes, all under 10 cm⁻¹ per GPa, were met within 0.4."}, "notes": ["A Grüneisen parameter is −d ln ν/d ln V, and a slope is that times the frequency over the bulk modulus, both at zero pressure and 0 K.", "In our tests, two codes' Grüneisen parameters differed by up to 0.15 for lines above 170 cm⁻¹, and mostly by up to 0.4 for those from 90 to 150, and none under 90 was compared. For a line near 90 cm⁻¹ that pressure softens fast, they were −5.9 and −4.4.", "Polar modes are taken at their transverse frequencies.", "The magnetic order lowers the symmetry, and so splits some lines. Their means are given.", "The remaining notes are on the crystal's structure and ground state.", "r²SCAN can choose the wrong magnetic order, or give one to a crystal that really has none."], "caution": "The crystal's structure or ground state is in some doubt; see the notes after the results.", "values": {"highest_mode_slope_cm-1_per_GPa": 8.7, "highest_mode_gruneisen_parameter": 1.05, "least_gruneisen_parameter_of_modes_from_50_cm-1": -0.14, "modes": [{"frequency_cm-1": 51, "symmetry": "A", "allowed_in": "Raman and infrared", "gruneisen_parameter": 0.3, "slope_cm-1_per_GPa": 0.3, "kinetic_energy_and_motion": "La 82%"}, {"frequency_cm-1": 71, "symmetry": "A", "allowed_in": "Raman and infrared", "gruneisen_parameter": 1.9, "slope_cm-1_per_GPa": 2.3, "kinetic_energy_and_motion": "Co 71%, La 15%"}, {"frequency_cm-1": 73, "symmetry": "E2", "allowed_in": "Raman", "gruneisen_parameter": 0.7, "slope_cm-1_per_GPa": 0.9, "kinetic_energy_and_motion": "La 86%"}, {"frequency_cm-1": 74, "symmetry": "E1", "allowed_in": "Raman and infrared", "gruneisen_parameter": 0.0, "slope_cm-1_per_GPa": 0.0, "kinetic_energy_and_motion": "La 89%"}, {"frequency_cm-1": 81, "symmetry": "B", "allowed_in": "neither Raman nor infrared", "gruneisen_parameter": 0.8, "slope_cm-1_per_GPa": 1.1, "kinetic_energy_and_motion": "La 90%"}, {"frequency_cm-1": 81, "symmetry": "E2", "allowed_in": "Raman", "gruneisen_parameter": 0.8, "slope_cm-1_per_GPa": 1.1, "kinetic_energy_and_motion": "La 65%, S 18%"}, {"frequency_cm-1": 90, "symmetry": "B", "allowed_in": "neither Raman nor infrared", "gruneisen_parameter": 1.1, "slope_cm-1_per_GPa": 1.7, "kinetic_energy_and_motion": "La 79%"}, {"frequency_cm-1": 95, "symmetry": "E1", "allowed_in": "Raman and infrared", "gruneisen_parameter": 1.4, "slope_cm-1_per_GPa": 2.3, "kinetic_energy_and_motion": "La 47%, Co 37%, S 15%"}, {"frequency_cm-1": 99, "symmetry": "E2", "allowed_in": "Raman", "gruneisen_parameter": 2.0, "slope_cm-1_per_GPa": 3.4, "kinetic_energy_and_motion": "La 52%, Co 32%, S 15%"}, {"frequency_cm-1": 113, "symmetry": "E1", "allowed_in": "Raman and infrared", "gruneisen_parameter": 1.2, "slope_cm-1_per_GPa": 2.4, "kinetic_energy_and_motion": "La 46%, S 34%, Co 17%"}, {"frequency_cm-1": 114, "symmetry": "E2", "allowed_in": "Raman", "gruneisen_parameter": 1.3, "slope_cm-1_per_GPa": 2.5, "kinetic_energy_and_motion": "La 53%, Co 30%"}, {"frequency_cm-1": 133, "symmetry": "A", "allowed_in": "Raman and infrared", "gruneisen_parameter": -0.1, "slope_cm-1_per_GPa": -0.2, "kinetic_energy_and_motion": "S 74%, Co 16%"}, {"frequency_cm-1": 134, "symmetry": "B", "allowed_in": "neither Raman nor infrared", "gruneisen_parameter": 1.5, "slope_cm-1_per_GPa": 3.5, "kinetic_energy_and_motion": "La 85%"}, {"frequency_cm-1": 141, "symmetry": "E1", "allowed_in": "Raman and infrared", "gruneisen_parameter": 0.8, "slope_cm-1_per_GPa": 2.0, "kinetic_energy_and_motion": "S 56%, La 25%, Al 18%"}, {"frequency_cm-1": 147, "symmetry": "E2", "allowed_in": "Raman", "gruneisen_parameter": 1.0, "slope_cm-1_per_GPa": 2.6, "kinetic_energy_and_motion": "S 56%, Al 27%"}, {"frequency_cm-1": 155, "symmetry": "A", "allowed_in": "Raman and infrared", "gruneisen_parameter": 1.1, "slope_cm-1_per_GPa": 3.0, "kinetic_energy_and_motion": "S 65%, La 27%"}, {"frequency_cm-1": 160, "symmetry": "E1", "allowed_in": "Raman and infrared", "gruneisen_parameter": 0.5, "slope_cm-1_per_GPa": 1.5, "kinetic_energy_and_motion": "S 81%, La 15%"}, {"frequency_cm-1": 161, "symmetry": "B", "allowed_in": "neither Raman nor infrared", "gruneisen_parameter": 1.6, "slope_cm-1_per_GPa": 4.3, "kinetic_energy_and_motion": "Co 71%, S 16%"}, {"frequency_cm-1": 172, "symmetry": "A", "allowed_in": "Raman and infrared", "gruneisen_parameter": 1.02, "slope_cm-1_per_GPa": 3.0, "kinetic_energy_and_motion": "La 87%"}, {"frequency_cm-1": 177, "symmetry": "B", "allowed_in": "neither Raman nor infrared", "gruneisen_parameter": 1.68, "slope_cm-1_per_GPa": 5.1, "kinetic_energy_and_motion": "S 92%"}, {"frequency_cm-1": 178, "symmetry": "E2", "allowed_in": "Raman", "gruneisen_parameter": -0.14, "slope_cm-1_per_GPa": -0.4, "kinetic_energy_and_motion": "S 82%, Co 16%"}, {"frequency_cm-1": 189, "symmetry": "E2", "allowed_in": "Raman", "gruneisen_parameter": 1.37, "slope_cm-1_per_GPa": 4.5, "kinetic_energy_and_motion": "S 83%"}, {"frequency_cm-1": 193, "symmetry": "B", "allowed_in": "neither Raman nor infrared", "gruneisen_parameter": 1.09, "slope_cm-1_per_GPa": 3.7, "kinetic_energy_and_motion": "S 61%, La 19%, Al 16%"}, {"frequency_cm-1": 194, "symmetry": "A", "allowed_in": "Raman and infrared", "gruneisen_parameter": 1.66, "slope_cm-1_per_GPa": 5.6, "kinetic_energy_and_motion": "S 86%"}, {"frequency_cm-1": 195, "symmetry": "E1", "allowed_in": "Raman and infrared", "gruneisen_parameter": 0.49, "slope_cm-1_per_GPa": 1.6, "kinetic_energy_and_motion": "S 73%, Co 18%"}, {"frequency_cm-1": 206, "symmetry": "E1", "allowed_in": "Raman and infrared", "gruneisen_parameter": 0.94, "slope_cm-1_per_GPa": 3.3, "kinetic_energy_and_motion": "S 85%"}, {"frequency_cm-1": 214, "symmetry": "E2", "allowed_in": "Raman", "gruneisen_parameter": 0.55, "slope_cm-1_per_GPa": 2.0, "kinetic_energy_and_motion": "S 97%"}, {"frequency_cm-1": 220, "symmetry": "E2", "allowed_in": "Raman", "gruneisen_parameter": 1.23, "slope_cm-1_per_GPa": 4.7, "kinetic_energy_and_motion": "S 92%"}, {"frequency_cm-1": 224, "symmetry": "A", "allowed_in": "Raman and infrared", "gruneisen_parameter": 2.47, "slope_cm-1_per_GPa": 9.6, "kinetic_energy_and_motion": "S 92%"}, {"frequency_cm-1": 224, "symmetry": "E1", "allowed_in": "Raman and infrared", "gruneisen_parameter": 1.23, "slope_cm-1_per_GPa": 4.8, "kinetic_energy_and_motion": "S 92%"}, {"frequency_cm-1": 238, "symmetry": "B", "allowed_in": "neither Raman nor infrared", "gruneisen_parameter": 0.45, "slope_cm-1_per_GPa": 1.9, "kinetic_energy_and_motion": "S 93%"}, {"frequency_cm-1": 252, "symmetry": "E2", "allowed_in": "Raman", "gruneisen_parameter": 1.22, "slope_cm-1_per_GPa": 5.3, "kinetic_energy_and_motion": "S 93%"}, {"frequency_cm-1": 253, "symmetry": "B", "allowed_in": "neither Raman nor infrared", "gruneisen_parameter": 1.5, "slope_cm-1_per_GPa": 6.6, "kinetic_energy_and_motion": "S 94%"}, {"frequency_cm-1": 258, "symmetry": "A", "allowed_in": "Raman and infrared", "gruneisen_parameter": 0.44, "slope_cm-1_per_GPa": 2.0, "kinetic_energy_and_motion": "S 86%"}, {"frequency_cm-1": 259, "symmetry": "E1", "allowed_in": "Raman and infrared", "gruneisen_parameter": 1.46, "slope_cm-1_per_GPa": 6.6, "kinetic_energy_and_motion": "S 90%"}, {"frequency_cm-1": 259, "symmetry": "B", "allowed_in": "neither Raman nor infrared", "gruneisen_parameter": 0.9, "slope_cm-1_per_GPa": 4.0, "kinetic_energy_and_motion": "S 94%"}, {"frequency_cm-1": 272, "symmetry": "A", "allowed_in": "Raman and infrared", "gruneisen_parameter": 0.27, "slope_cm-1_per_GPa": 1.3, "kinetic_energy_and_motion": "S 91%"}, {"frequency_cm-1": 281, "symmetry": "B", "allowed_in": "neither Raman nor infrared", "gruneisen_parameter": 0.67, "slope_cm-1_per_GPa": 3.3, "kinetic_energy_and_motion": "S 89%"}, {"frequency_cm-1": 282, "symmetry": "E2", "allowed_in": "Raman", "gruneisen_parameter": 1.48, "slope_cm-1_per_GPa": 7.2, "kinetic_energy_and_motion": "S 98%"}, {"frequency_cm-1": 292, "symmetry": "E1", "allowed_in": "Raman and infrared", "gruneisen_parameter": 1.26, "slope_cm-1_per_GPa": 6.3, "kinetic_energy_and_motion": "S 94%"}, {"frequency_cm-1": 353, "symmetry": "A", "allowed_in": "Raman and infrared", "gruneisen_parameter": 0.61, "slope_cm-1_per_GPa": 3.7, "kinetic_energy_and_motion": "S 99%"}, {"frequency_cm-1": 354, "symmetry": "B", "allowed_in": "neither Raman nor infrared", "gruneisen_parameter": 0.58, "slope_cm-1_per_GPa": 3.6, "kinetic_energy_and_motion": "S 99%"}, {"frequency_cm-1": 425, "symmetry": "E1", "allowed_in": "Raman and infrared", "gruneisen_parameter": 0.61, "slope_cm-1_per_GPa": 4.5, "kinetic_energy_and_motion": "Al 59%, S 40%; stretches Al–S"}, {"frequency_cm-1": 441, "symmetry": "E2", "allowed_in": "Raman", "gruneisen_parameter": 0.59, "slope_cm-1_per_GPa": 4.5, "kinetic_energy_and_motion": "Al 59%, S 40%; stretches Al–S"}, {"frequency_cm-1": 472, "symmetry": "A", "allowed_in": "Raman and infrared", "gruneisen_parameter": 1.09, "slope_cm-1_per_GPa": 8.9, "kinetic_energy_and_motion": "Al 61%, S 39%; stretches Al–S"}, {"frequency_cm-1": 477, "symmetry": "B", "allowed_in": "neither Raman nor infrared", "gruneisen_parameter": 1.05, "slope_cm-1_per_GPa": 8.7, "kinetic_energy_and_motion": "Al 63%, S 37%; stretches Al–S"}], "bulk_modulus_GPa": 58, "percent_change_of_axes_for_1_percent_of_volume": {"a": 0.22, "c": 0.55}}, "structure": {"cell": {"a": 10.153, "c": 6.127}, "sites": [["La", "6c", 0.1438, 0.3742, 0], ["Co", "2a", 0, 0, 0.292], ["Al", "2b", "1/3", "2/3", 0.4225], ["S", "2b", "1/3", "2/3", 0.7845], ["S", "6c", 0.0891, 0.2271, 0.5612], ["S", "6c", 0.1003, 0.5792, 0.2786]], "relaxed_in": "r²SCAN", "starting_structure": "a calculated one from the Materials Project"}, "ground_state": {"method": "r²SCAN", "program": "dft", "energy_above_hull_meV_per_atom": 7, "magnetic_order": "antiferromagnetic"}, "notes_on_the_results": {"notes": ["A separate calculation of its harmonic spectrum, by frozen waves, found no imaginary mode at its own wavevectors.", "The remaining notes are on the crystal's structure and ground state.", "In its magnetic order, a distortion shifts atoms by up to 0.04 Å, which is averaged out in the structure that is given.", "Without a U, the gap in r²SCAN of a compound with moments on an open d shell can be several times too narrow."]}, "run_times": {"this_property": ["r²SCAN relaxation in a fixed cell, 5 runs (48 atoms, 36 k-points, spin-polarised): from 42 s (1 step) to 2.6 min (5 steps) on 16 vCPUs (AMD EPYC), summing to 7.6 min.", "r²SCAN finite-difference Γ-point phonons with their ground state, 3 runs (48 atoms, 18 k-points, spin-polarised): 55 to 59 min each on 16 vCPUs (AMD EPYC), summing to 2.8 h.", "Together these used 47 vCPU-hours."]}}